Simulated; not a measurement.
{"formula": "TlEuOs2O8", "space_group": "C2/c", "property": "Mössbauer parameters", "of": {"nucleus": "151Eu"}, "method": {"name": "r²SCAN", "program": "dft", "known_error": "In our tests its isomer shifts missed 26 measured ones by 1.3 mm/s on average, of a range of 14."}, "notes": ["The parameters are for atoms at rest. Velocities are for the γ ray of 21.54 keV. The coupling is eQVzz, for the ground level's tabulated quadrupole moment Q of +903 mb (Stone, IAEA, INDC(NDS)-0833, 2021).", "The isomer shift is against EuF₃, from the density at the nucleus by a straight line that is fitted to the measured shifts of 26 sites. It spreads the shifts of Eu(II) about half as widely again as they are measured. For Eu(III) it has held only in oxides and a fluoride. Beside Cl and Br, r²SCAN left that ion partly divalent, and its shift 4 mm/s too low. We haven't compared this nucleus's calculated couplings with measured ones.", "Spin–orbit coupling is left out, which can move the gradients at and beside Tl, Eu and Os. In our tests it moved some heavy elements' by next to nothing, and Bi's in Bi₂Se₃ by over half.", "The gradients are those of the magnetic state, whose order, uneven filling of the orbitals or slight distortion can give a site a gradient or an asymmetry that the structure's symmetry forbids.", "In a metal, Eu that is really trivalent or of intermediate valence can come out too nearly divalent, with a shift that is several mm/s too low.", "The remaining notes are on the crystal's structure and ground state.", "r²SCAN can make the volume of a compound of divalent Eu 5% too small. It also binds trivalent Eu too weakly, by about 0.6 eV for each Eu atom beyond its usual error, in our test against measurement.", "The magnetic orders were compared without spin–orbit coupling, which is strong on Os, and can change which is lowest.", "r²SCAN can give a metal moments that are too large, or that the real one lacks, and can choose the wrong order."], "caution": "The crystal's structure or ground state is in some doubt; see the notes after the results.", "structure": {"cell": {"a": 10.772, "b": 10.753, "c": 7.294, "beta": 130.54}, "sites": [["Tl", "4e", 0, 0.224, 0.25], ["Eu", "4e", 0, 0.7706, 0.25], ["Os", "8f", 0.1992, 0.4942, 0.7091], ["O", "8f", 0.0278, 0.3949, 0.985], ["O", "8f", 0.1246, 0.085, 0.6668], ["O", "8f", 0.1962, 0.4374, 0.4533], ["O", "8f", 0.2342, 0.1568, 0.1445]], "relaxed_in": "r²SCAN", "starting_structure": "a guess, made by putting other elements into another crystal's structure, and relaxing or resizing it with learned potentials"}, "values": {"sites": {"Eu": {"isomer_shift_mm_per_s": -4.2, "quadrupole_coupling_mm_per_s": null}}}, "ground_state": {"method": "r²SCAN", "program": "dft", "energy_above_hull_meV_per_atom": 0, "magnetic_order": "antiferromagnetic"}, "notes_on_the_results": {"notes": ["At Eu the calculation gives a quadrupole coupling eQVzz of +12.29 mm/s, from Vzz = +9.78 at 60° to its shortest bond (to O) and η = 0.03, with Vzz in 10²¹ V/m².", "No quadrupole coupling is given as a value, since the f shell isn't half full, and this calculation can't be relied on for which of its orbitals are filled.", "No hyperfine field is given, since in our tests at Eu and Gd its contact part was 3 to 8 times the whole measured field.", "The remaining notes are on the crystal's structure and ground state.", "Its Eu has a moment of about 6 μB, which marks it as trivalent, or nearly so. The real trivalent ion has no moment in its ground state, since its orbital moment, which is left out here, cancels its spin. r²SCAN also puts its one empty majority-spin 4f level at or just above the Fermi level, which closes any real gap or makes it far too narrow.", "r²SCAN puts europium's filled 4f states too high, which often closes a gap. In that functional the crystal's electrons nearly fill whole bands, so the real one may well be a semiconductor."]}, "run_times": {"this_property": ["r²SCAN single point with electric field gradients, 2 runs (48 atoms, spin-polarised): 3.7 min (90 k-points) and 6.7 min (168 k-points) on 16 vCPUs (Intel Xeon)."]}}